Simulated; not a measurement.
{"formula": "ZnGa2Se4", "space_group": "I-4", "property": "relaxed structure and formation energy", "method": {"name": "r²SCAN", "program": "dft", "known_error": "On compounds other than oxides and halides in our tests, it missed measured formation enthalpies by 0.06 eV per atom and volumes by 1.6% on average. Its competing phases and elements may have used any of our builds. Put on one zero, their energies agreed within 0.13 meV per atom in nine of ten, but about one magnetic run in fifty ended in another state."}, "notes": ["A learned potential took the relaxation's first steps, and DFT finished it. No distortion of lower symmetry was looked for, except any that an order of spins or orbitals brings, so the crystal may be unstable against one.", "The hull is built from a list of measured and predicted phases of these elements, in the same method. Most of those were relaxed by a learned potential and then loosely by DFT, which in a few left the potential's cell as it was.", "A label such as Ga1 counts that element's sites, in the structure's order.", "The formation energy is relative to hcp Zn, α-Ga and trigonal Se.", "The gap in r²SCAN is typically 20 to 30% too narrow, by our tests."], "values": {"formation_energy_eV_per_atom": -0.772, "energy_above_hull_meV_per_atom": 0, "cohesive_energy_eV_per_atom": 3.24, "band_gap_eV": 2.04, "gap_is_direct": true, "least_direct_gap_eV": 2.04, "density_g_per_cm3": 5.1, "volume_Å3_per_atom": 24.21, "magnetic_order": "none", "dimensions_of_bonding": 3, "is_polar": false, "nearest_neighbours_Å": {"Ga–Se": 2.42, "Zn–Se": 2.47}, "neighbours": {"Zn": "4 Se at 2.47 Å [ZnSe₄ tetrahedron]", "Ga1": "4 Se at 2.42 Å [GaSe₄ tetrahedron]", "Ga2": "4 Se at 2.42 Å [GaSe₄ tetrahedron, angles 106 to 116°]", "Se": "2 Ga at 2.42 Å and 1 Zn at 2.47 Å"}, "shortest_distances_of_other_pairs_Å": {"Zn–Ga": 3.9, "Ga–Ga": 3.9}, "lowest_mixture_of_other_formulas": [{"formula": "Ga2Se3", "space_group": "Cc", "share_of_atoms": 0.714, "formation_energy_eV_per_atom": -0.704, "structure_is_from": "the Materials Project"}, {"formula": "ZnSe", "space_group": "F-43m", "share_of_atoms": 0.286, "formation_energy_eV_per_atom": -0.851, "structure_is_from": "the Materials Project"}], "energy_above_that_mixture_meV_per_atom": -26}, "measured": ["The measured highest Raman-active phonon that isn't an LO mode is 259 cm⁻¹, at room temperature, by Raman scattering, on a single crystal (Vilaplana et al., Journal of Applied Physics, 2013).", "Measured: band gap 2.47 eV (powder, 295 K, diffuse reflectance).", "Measured: band gap 2.2 eV (defect chalcopyrite, 298 K, approximate).", "Measured: density 5.21 g/cm³ (defect chalcopyrite, structure assignment uncertain).", "Measured: density 5.21 g/cm³ (defect chalcopyrite, structure type marked uncertain)."], "structure": {"cell": {"a": 5.569, "c": 10.929}, "sites": [["Zn", "2a", 0, 0, 0], ["Ga", "2b", 0, 0, 0.5], ["Ga", "2c", 0, 0.5, 0.25], ["Se", "8g", 0.2362, 0.257, 0.6322]], "relaxed_in": "r²SCAN", "before_relaxation": {"source": "a calculated one from the Materials Project", "space_group": "I-4", "cell": {"a": 5.561, "c": 10.953}, "sites": [["Zn", "2a", 0, 0, 0], ["Ga", "2b", 0, 0, 0.5], ["Ga", "2c", 0, 0.5, 0.25], ["Se", "8g", 0.2357, 0.2572, 0.6322]]}}, "notes_on_the_results": {"notes": ["Through its 4 Se, Zn shares corners with 8 Ga. Through its 4 Se, each Ga shares corners with 4 Zn and 4 Ga (Ga–Se–Ga 107°).", "Another structure of this formula, one built by analogy with a form of ZnGa₂S₄, in space group P-42m, lies 9 meV per atom above the crystal.", "The relaxed crystal is itself among the listed phases, one from the Materials Project, and the Materials Project or the COD lists a sample in its space group.", "No moments survive from a start with parallel spins.", "The band gap is direct, at Γ."]}, "run_times": {"relaxation_and_ground_state": ["r²SCAN single point, 2 runs (7 atoms): 12 s (4×4×4 k-mesh, spin-polarised) and 12 s (245 k-points) on 4 vCPUs (AMD EPYC).", "r²SCAN relaxation (7 atoms, 4×4×4 k-mesh, 4 steps): 11 s on 4 vCPUs (AMD EPYC).", "r²SCAN single point with band energies, 2 runs (7 atoms, 4×4×4 k-mesh): 10 s (bands at 28 k-points) and 13 s (bands at 80 k-points) on 4 vCPUs (AMD EPYC).", "Together these used 3.9 vCPU-minutes."]}}